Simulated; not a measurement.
{"formula": "BaAl2Sn2", "space_group": "P4/nmm", "property": "plasma frequency and Fermi velocity", "method": {"name": "r²SCAN", "program": "The DFT code and BoltzTraP2 26.3.1", "known_error": "In our tests on 28 metals, its plasma frequencies missed the measured ones by 13% in the median and were mostly too high, most of all in the magnets Fe and FeSn, at 1.7 and 2.6 times the measured."}, "notes": ["BoltzTraP2 interpolated the bands from 195 irreducible k-points. The sums over the Fermi surface are at 300 K, without spin–orbit coupling. The plasma frequency is Drude's, unscreened. All electrons are taken to have one mean free path λ, which isn't calculated. Correlations that make electrons heavier are left out."], "caution": "The crystal's structure or ground state is in some doubt; see the notes after the results.", "structure": {"origin_choice": 2, "cell": {"a": 5.107, "c": 10.586}, "sites": [["Ba", "2c", 0.25, 0.25, 0.2501], ["Al", "2a", 0.75, 0.25, 0], ["Al", "2c", 0.25, 0.25, 0.6173], ["Sn", "2b", 0.75, 0.25, 0.5], ["Sn", "2c", 0.25, 0.25, 0.8782]], "relaxed_in": "r²SCAN", "starting_structure": "a calculated one from the Alexandria database"}, "values": {"plasma_frequency_eV": 5.37, "rms_fermi_velocity_1e5_m_per_s": 9.33, "resistivity_times_mean_free_path_1e-16_ohm_m2": 17.8, "lowest_plasma_frequency_eV": 1.53, "highest_plasma_frequency_eV": 6.49, "resistivity_times_mean_free_path_along_best_axis_1e-16_ohm_m2": 12.5, "resistivity_times_mean_free_path_along_worst_axis_1e-16_ohm_m2": 105}, "ground_state": {"method": "r²SCAN", "program": "dft", "energy_above_hull_meV_per_atom": 77, "magnetic_order": "none"}, "notes_on_the_results": {"notes": ["The plasma frequency is 6.49 eV in the ab plane and 1.53 along c, with a root mean square of 5.37. On their own k-mesh, these sums have 0.35 states per eV and atom at the Fermi level.", "The resistivity times λ is 12.5 × 10⁻¹⁶ Ω m² in the ab plane and 105 along c, with a harmonic mean of 17.8.", "The remaining notes are on the crystal's structure and ground state.", "Another structure of this formula, one built by analogy with a form of BaAl₂Ge₂, in space group Pnma, lies 43 meV per atom below the crystal."]}, "run_times": {"this_property": ["r²SCAN single point with band energies (10 atoms, 192 k-points, bands at 40 k-points): 19 s on 4 vCPUs (AMD EPYC).", "r²SCAN single point with band energies, 4 runs (10 atoms, 192 k-points): from 10 s (bands at 90 k-points) to 18 s (bands at 320 k-points) on 16 vCPUs (AMD EPYC), summing to 53 s.", "BoltzTraP2, band interpolation and Boltzmann transport, 3 runs (10 atoms, 6 bands): from 7 s (195 irreducible k-points) to 9 s (90 irreducible k-points) on 4 vCPUs (AMD EPYC), summing to 24 s.", "Together these used 17 vCPU-minutes."]}}